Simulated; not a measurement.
{"series": "A radical breaks one of a surface atom's bonds (the etchant: H; the surface: Si₀.₅Ge₀.₅(100)-(2×1), with one Cl on each dimer atom; the site: 4; the atom's end groups at first: Cl; the atom that the radical attacks: the reacting one; the kind of bond: one to the solid; the earlier steps' gas: Cl₂)", "what_changes": "the number of earlier steps on that atom, and where an atom has unlike bonds the one that breaks", "about": "These values are gathered from the members' own records, and the series may have further members that aren't given here. A pair of members is compared in the methods that have both. The methods disagree on it if two put it in opposite orders, each by more than any stated margin, and it's otherwise too close to tell if one is within that margin. Signs are counted likewise. A percentage is null where the mean size is within the margin. Agreement between methods doesn't show that they're right.", "quantities": [{"quantity": "the largest rise on the whole way from the reactants to the products, any desorption included, in eV", "methods_and_checks": [{"for": ["0, (*Ge)₂(*GeCl)SiCl, bond to *Ge (a back bond)", "2, (*Ge)SiCl₃, bond to *Ge (a back bond)"], "about": "Plane-wave PAW DFT on slabs in VASP 6.6.1, with no zero-point terms. A learned potential proposed the structures, r²SCAN+rVV10 converged them, and any other method is a single point on those. For five abstractions of H from silanes and germane by H or Br atoms in the gas, whose measured activation energies are 0.03 to 0.22 eV, r²SCAN+rVV10 and HSE06-D3(BJ) gave no barrier, and CCSD(T) on r²SCAN+rVV10's paths was 67% too low, so all missed our mark. The highest step of one atom's removal didn't predict the measured activation energies of eight whole etches of Si and SiO₂, and missed our mark. Three of those, all by halogens or their atoms, had a stage for which no path to a stable product was found, and the other five were off by 0.8 eV on average (about 80%). These checks, and any counts of repeated searches, are from calculations in our DFT code, another code. The quickest 26 of 28 steps that were searched afresh in both codes had the same sort of outcome, though in one a search found only a part of the path. Their r²SCAN+rVV10 barriers and other energies differed by a mean 0.018 eV (under 2%), and by at most 0.05 eV but for two reaction energies (0.13 and 0.28 eV), whose searches probably found different products. The other 2 weren't compared. RPBE has no dispersion term, so can put a state that dispersion binds, as it does a large adsorbed molecule, far too high. The methods' agreement is therefore also counted without it."}, {"for": ["0, (*Ge)₂(*GeCl)SiCl, bond to *GeCl (a dimer bond)", "1, (*Ge)₂SiCl₂, bond to *Ge (a back bond)"], "about": "Plane-wave PAW DFT on slabs in VASP 6.6.1, with no zero-point terms. A learned potential proposed the structures, r²SCAN+rVV10 converged them, and any other method is a single point on those. For five abstractions of H from silanes and germane by H or Br atoms in the gas, whose measured activation energies are 0.03 to 0.22 eV, r²SCAN+rVV10 and HSE06-D3(BJ) gave no barrier, and CCSD(T) on r²SCAN+rVV10's paths was 67% too low, so all missed our mark. The highest step of one atom's removal didn't predict the measured activation energies of eight whole etches of Si and SiO₂, and missed our mark. Three of those, all by halogens or their atoms, had a stage for which no path to a stable product was found, and the other five were off by 0.8 eV on average (about 80%). These checks, and any counts of repeated searches, are from calculations in our DFT code, another code. The quickest 26 of 28 steps that were searched afresh in both codes had the same sort of outcome, though in one a search found only a part of the path. Their r²SCAN+rVV10 barriers and other energies differed by a mean 0.018 eV (under 2%), and by at most 0.05 eV but for two reaction energies (0.13 and 0.28 eV), whose searches probably found different products. The other 2 weren't compared. RPBE has no dispersion term, so can put a state that dispersion binds, as it does a large adsorbed molecule, far too high. The methods' agreement is therefore also counted without it. A value “on a cluster” is a hybrid's on the slab, corrected to the named method on a cluster that is cut from it, and so isn't independent of that hybrid's."}], "members": [{"member": "0, (*Ge)₂(*GeCl)SiCl, bond to *Ge (a back bond)", "note": "No saddle was found. Its own record lists a doubt. Its path was found by leading the etchant in along one line, and a free one may react elsewhere first.", "r²SCAN+rVV10": 0.0}, {"member": "0, (*Ge)₂(*GeCl)SiCl, bond to *GeCl (a dimer bond)", "note": "No saddle was found. Its own record lists a doubt. Its path was found by leading the etchant in along one line, and a free one may react elsewhere first.", "r²SCAN+rVV10": 0.0}, {"member": "1, (*Ge)₂SiCl₂, bond to *Ge (a back bond)", "note": "Its own record lists a doubt. Its saddle is very loose, or another motion's. A search for the etchant's first reaction there has a record of its own. Its layer is crowded, and the value includes that strain or its relief. Its path was found by leading the etchant in along one line, and a free one may react elsewhere first.", "r²SCAN+rVV10": 0.03, "HSE06-D3(BJ)": 0.09, "rev-vdW-DF2": 0.04, "RPBE": 0.29, "ωB97M-V on a cluster": 0.13}, {"member": "2, (*Ge)SiCl₃, bond to *Ge (a back bond)", "note": "No path was found. Earlier steps left its group in a pit, and the value includes the relief of any strain there. Its layer is crowded, and the value includes that strain or its relief. In r²SCAN+rVV10 a rough line to a product, with no converged saddle, rose by 0.80 eV, before any desorption."}]}, {"quantity": "the reaction energy, in eV", "methods_and_checks": [{"for": ["0, (*Ge)₂(*GeCl)SiCl, bond to *Ge (a back bond)", "2, (*Ge)SiCl₃, bond to *Ge (a back bond)"], "about": "Plane-wave PAW DFT on slabs in VASP 6.6.1, with no zero-point terms. A learned potential proposed the structures, r²SCAN+rVV10 converged them, and any other method is a single point on those. For five abstractions of H from silanes and germane by H or Br atoms in the gas, whose measured activation energies are 0.03 to 0.22 eV, r²SCAN+rVV10 and HSE06-D3(BJ) gave no barrier, and CCSD(T) on r²SCAN+rVV10's paths was 67% too low, so all missed our mark. The highest step of one atom's removal didn't predict the measured activation energies of eight whole etches of Si and SiO₂, and missed our mark. Three of those, all by halogens or their atoms, had a stage for which no path to a stable product was found, and the other five were off by 0.8 eV on average (about 80%). These checks, and any counts of repeated searches, are from calculations in our DFT code, another code. The quickest 26 of 28 steps that were searched afresh in both codes had the same sort of outcome, though in one a search found only a part of the path. Their r²SCAN+rVV10 barriers and other energies differed by a mean 0.018 eV (under 2%), and by at most 0.05 eV but for two reaction energies (0.13 and 0.28 eV), whose searches probably found different products. The other 2 weren't compared. RPBE has no dispersion term, so can put a state that dispersion binds, as it does a large adsorbed molecule, far too high. The methods' agreement is therefore also counted without it."}, {"for": ["0, (*Ge)₂(*GeCl)SiCl, bond to *GeCl (a dimer bond)", "1, (*Ge)₂SiCl₂, bond to *Ge (a back bond)"], "about": "Plane-wave PAW DFT on slabs in VASP 6.6.1, with no zero-point terms. A learned potential proposed the structures, r²SCAN+rVV10 converged them, and any other method is a single point on those. For five abstractions of H from silanes and germane by H or Br atoms in the gas, whose measured activation energies are 0.03 to 0.22 eV, r²SCAN+rVV10 and HSE06-D3(BJ) gave no barrier, and CCSD(T) on r²SCAN+rVV10's paths was 67% too low, so all missed our mark. The highest step of one atom's removal didn't predict the measured activation energies of eight whole etches of Si and SiO₂, and missed our mark. Three of those, all by halogens or their atoms, had a stage for which no path to a stable product was found, and the other five were off by 0.8 eV on average (about 80%). These checks, and any counts of repeated searches, are from calculations in our DFT code, another code. The quickest 26 of 28 steps that were searched afresh in both codes had the same sort of outcome, though in one a search found only a part of the path. Their r²SCAN+rVV10 barriers and other energies differed by a mean 0.018 eV (under 2%), and by at most 0.05 eV but for two reaction energies (0.13 and 0.28 eV), whose searches probably found different products. The other 2 weren't compared. RPBE has no dispersion term, so can put a state that dispersion binds, as it does a large adsorbed molecule, far too high. The methods' agreement is therefore also counted without it. A value “on a cluster” is a hybrid's on the slab, corrected to the named method on a cluster that is cut from it, and so isn't independent of that hybrid's."}], "members": [{"member": "0, (*Ge)₂(*GeCl)SiCl, bond to *Ge (a back bond)", "note": "Its own record lists a doubt.", "r²SCAN+rVV10": -1.13, "HSE06-D3(BJ)": -1.03, "rev-vdW-DF2": -1.27, "RPBE": -0.92}, {"member": "0, (*Ge)₂(*GeCl)SiCl, bond to *GeCl (a dimer bond)", "note": "Its own record lists a doubt.", "r²SCAN+rVV10": -1.5, "HSE06-D3(BJ)": -1.41, "rev-vdW-DF2": -1.57, "RPBE": -1.2, "ωB97M-V on a cluster": -1.56}, {"member": "1, (*Ge)₂SiCl₂, bond to *Ge (a back bond)", "note": "Its own record lists a doubt. A search for the etchant's first reaction there has a record of its own. Its layer is crowded, and the value includes that strain or its relief. It's to the lowest product found, which is at another bond or site than the path. The path's own is -1.67 eV in r²SCAN+rVV10.", "r²SCAN+rVV10": -2.35, "HSE06-D3(BJ)": -2.23, "rev-vdW-DF2": -2.31, "RPBE": -2.24}, {"member": "2, (*Ge)SiCl₃, bond to *Ge (a back bond)", "note": "Its own record lists a doubt. Earlier steps left its group in a pit, and the value includes the relief of any strain there. Its layer is crowded, and the value includes that strain or its relief. It's to the lowest product found.", "r²SCAN+rVV10": -3.65, "HSE06-D3(BJ)": -3.42, "rev-vdW-DF2": -3.51, "RPBE": -5.36}], "agreement": {"margin": 0.03, "all methods but RPBE and ωB97M-V on a cluster": {"on_each_member's_sign": {"agree": 4, "disagree": 0}, "on_each_pair's_order": {"agree": 6, "disagree": 0}}, "all methods": {"on_each_member's_sign": {"agree": 4, "disagree": 0}, "on_each_pair's_order": {"agree": 6, "disagree": 0}}, "HSE06-D3(BJ) against r²SCAN+rVV10": {"on_each_member's_sign": {"agree": 4, "disagree": 0}, "on_each_pair's_order": {"agree": 6, "disagree": 0}, "mean_difference": 0.135, "mean_absolute_difference_as_percent_of_the_mean_size": 6.3, "mean_absolute_difference_in_changes_between_members_as_percent_of_their_mean_size": 5.2}, "rev-vdW-DF2 against r²SCAN+rVV10": {"on_each_member's_sign": {"agree": 4, "disagree": 0}, "on_each_pair's_order": {"agree": 6, "disagree": 0}, "mean_difference": -0.0075, "mean_absolute_difference_as_percent_of_the_mean_size": 4.5, "mean_absolute_difference_in_changes_between_members_as_percent_of_their_mean_size": 11.3}, "RPBE against r²SCAN+rVV10": {"on_each_member's_sign": {"agree": 4, "disagree": 0}, "on_each_pair's_order": {"agree": 6, "disagree": 0}, "mean_difference": -0.273, "mean_absolute_difference_as_percent_of_the_mean_size": 27.0, "mean_absolute_difference_in_changes_between_members_as_percent_of_their_mean_size": 72.9}}}, {"quantity": "the adsorption energy, in eV", "methods_and_checks": [{"for": ["1, (*Ge)₂SiCl₂, bond to *Ge (a back bond)"], "about": "Plane-wave PAW DFT on slabs in VASP 6.6.1, with no zero-point terms. A learned potential proposed the structures, r²SCAN+rVV10 converged them, and any other method is a single point on those. For five abstractions of H from silanes and germane by H or Br atoms in the gas, whose measured activation energies are 0.03 to 0.22 eV, r²SCAN+rVV10 and HSE06-D3(BJ) gave no barrier, and CCSD(T) on r²SCAN+rVV10's paths was 67% too low, so all missed our mark. The highest step of one atom's removal didn't predict the measured activation energies of eight whole etches of Si and SiO₂, and missed our mark. Three of those, all by halogens or their atoms, had a stage for which no path to a stable product was found, and the other five were off by 0.8 eV on average (about 80%). These checks, and any counts of repeated searches, are from calculations in our DFT code, another code. The quickest 26 of 28 steps that were searched afresh in both codes had the same sort of outcome, though in one a search found only a part of the path. Their r²SCAN+rVV10 barriers and other energies differed by a mean 0.018 eV (under 2%), and by at most 0.05 eV but for two reaction energies (0.13 and 0.28 eV), whose searches probably found different products. The other 2 weren't compared. RPBE has no dispersion term, so can put a state that dispersion binds, as it does a large adsorbed molecule, far too high. The methods' agreement is therefore also counted without it. A value “on a cluster” is a hybrid's on the slab, corrected to the named method on a cluster that is cut from it, and so isn't independent of that hybrid's."}, {"for": ["2, (*Ge)SiCl₃, bond to *Ge (a back bond)"], "about": "Plane-wave PAW DFT on slabs in VASP 6.6.1, with no zero-point terms. A learned potential proposed the structures, r²SCAN+rVV10 converged them, and any other method is a single point on those. For five abstractions of H from silanes and germane by H or Br atoms in the gas, whose measured activation energies are 0.03 to 0.22 eV, r²SCAN+rVV10 and HSE06-D3(BJ) gave no barrier, and CCSD(T) on r²SCAN+rVV10's paths was 67% too low, so all missed our mark. The highest step of one atom's removal didn't predict the measured activation energies of eight whole etches of Si and SiO₂, and missed our mark. Three of those, all by halogens or their atoms, had a stage for which no path to a stable product was found, and the other five were off by 0.8 eV on average (about 80%). These checks, and any counts of repeated searches, are from calculations in our DFT code, another code. The quickest 26 of 28 steps that were searched afresh in both codes had the same sort of outcome, though in one a search found only a part of the path. Their r²SCAN+rVV10 barriers and other energies differed by a mean 0.018 eV (under 2%), and by at most 0.05 eV but for two reaction energies (0.13 and 0.28 eV), whose searches probably found different products. The other 2 weren't compared. RPBE has no dispersion term, so can put a state that dispersion binds, as it does a large adsorbed molecule, far too high. The methods' agreement is therefore also counted without it."}], "members": [{"member": "1, (*Ge)₂SiCl₂, bond to *Ge (a back bond)", "note": "Its own record lists a doubt. A search for the etchant's first reaction there has a record of its own. Its layer is crowded, and the value includes that strain or its relief.", "r²SCAN+rVV10": -0.07, "HSE06-D3(BJ)": -0.03, "rev-vdW-DF2": -0.07, "RPBE": 0.09, "ωB97M-V on a cluster": 0.01}, {"member": "2, (*Ge)SiCl₃, bond to *Ge (a back bond)", "note": "Its own record lists a doubt. Earlier steps left its group in a pit, and the value includes the relief of any strain there. Its layer is crowded, and the value includes that strain or its relief.", "r²SCAN+rVV10": -0.06, "HSE06-D3(BJ)": -0.03, "rev-vdW-DF2": -0.07, "RPBE": 0.05}], "agreement": {"margin": 0.03, "all methods but RPBE and ωB97M-V on a cluster": {"on_each_member's_sign": {"agree": 0, "disagree": 0, "too_close_to_tell": 2}, "on_each_pair's_order": {"agree": 0, "disagree": 0, "too_close_to_tell": 1}}, "all methods": {"on_each_member's_sign": {"agree": 0, "disagree": 2}, "on_each_pair's_order": {"agree": 0, "disagree": 0, "too_close_to_tell": 1}}, "HSE06-D3(BJ) against r²SCAN+rVV10": {"on_each_member's_sign": {"agree": 0, "disagree": 0, "too_close_to_tell": 2}, "on_each_pair's_order": {"agree": 0, "disagree": 0, "too_close_to_tell": 1}, "mean_difference": 0.035, "mean_absolute_difference_as_percent_of_the_mean_size": 53.8, "mean_absolute_difference_in_changes_between_members_as_percent_of_their_mean_size": null}, "rev-vdW-DF2 against r²SCAN+rVV10": {"on_each_member's_sign": {"agree": 2, "disagree": 0}, "on_each_pair's_order": {"agree": 0, "disagree": 0, "too_close_to_tell": 1}, "mean_difference": -0.005, "mean_absolute_difference_as_percent_of_the_mean_size": 7.7, "mean_absolute_difference_in_changes_between_members_as_percent_of_their_mean_size": null}, "RPBE against r²SCAN+rVV10": {"on_each_member's_sign": {"agree": 0, "disagree": 2}, "on_each_pair's_order": {"agree": 0, "disagree": 0, "too_close_to_tell": 1}, "mean_difference": 0.135, "mean_absolute_difference_as_percent_of_the_mean_size": 207.7, "mean_absolute_difference_in_changes_between_members_as_percent_of_their_mean_size": null}}}]}